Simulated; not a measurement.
{"formula": "CdTe", "space_group": "F-43m", "property": "the optical frequencies, with the atoms that move in each", "method": {"name": "lattice dynamics at Γ, starting from the crystal as relaxed in AM05", "program": "VASP 6.6.1", "run_in": "AM05", "as_run": ["VASP calculated the vibrations at Γ from displacements in AM05, for the relaxed crystal."], "in_general": "The harmonic frequencies at the zone centre of the primitive cell are calculated in the ground state's own method and magnetic order, for a metal or an insulator. They leave out the longitudinal shift, anharmonicity and the rest of the zone, so they can't show that a crystal is stable. Against 15 or more crystals' measurements, r²SCAN's and HSE06's highest frequency was typically 2 or 3% off, more if soft. Our DFT code gives the force constants, or VASP the forces on displaced atoms, from which our own scripts take them. The scripts impose the crystal's symmetry and the acoustic sum rule, and find the modes."}, "notes": ["VASP calculated the vibrations at Γ from displacements in AM05, for the relaxed crystal."], "values": {"lowest_optical_vibration_at_Γ_in_cm⁻¹": 137, "highest_vibration_at_Γ_without_the_longitudinal_shift_in_cm⁻¹": 137}, "structure": {"cell": {"a": 6.521}, "sites": [["Cd", "4a", 0, 0, 0], ["Te", "4c", 0.25, 0.25, 0.25]], "relaxed_in": "AM05", "starting_structure": "a measured one from the Crystallography Open Database"}, "notes_on_the_results": {"notes": ["Optical vibrations at Γ in cm⁻¹: 137 (×3). Its kinetic energy is 53% Cd and 47% Te. In a polar crystal these are the transverse frequencies.", "Each element's frequency in cm⁻¹, if one of its atoms moved in every primitive cell, all in step, with the other atoms held, as a root mean square over sites and directions: Cd 100 and Te 94. The root mean square of all the frequencies at Γ, with the three acoustic ones as zero, is 97 cm⁻¹."]}, "run_times": {"this_calculation": ["VASP, AM05 forces in one displaced cell for Γ phonons, 2 runs (2 atoms, 8×8×8 k-mesh): 47 to 53 s each on 16 vCPUs (AMD EPYC)."]}}